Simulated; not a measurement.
{"formula": "CdSiAs1.25P0.75", "space_group": "I-42d", "property": "random alloy", "of": {"alloy": "CdSi(As1-xPx)2", "x": 0.375}, "method": {"name": "r²SCAN on a special quasirandom cell of 112 atoms, at 0 K and without the entropy of mixing; the gap is HSE06's without spin–orbit coupling, self-consistent on one k-point, plus what a dense mesh adds in the end members, and with degenerate band edges averaged", "program": "The DFT code, and icet 4.0 for the arrangement", "known_error": "In our tests on 14 alloys of tetrahedral semiconductors, the gap (with spin–orbit coupling, where that was calculated) was on average 0.2 eV narrower than the measured one (mostly at low temperature); outside the nitrides the bowing was on average 0.1 eV off, and usually too small; and six alloys' interaction parameters lay on average 0.03 eV from those fitted to phase diagrams, usually above."}, "notes": ["The distances are means over each shared site's 4 nearest atoms."], "values": {"band_gap_eV": 1.8, "band_gap_with_spin_orbit_eV": 1.77, "gap_type": "direct", "valence_top_at": "Γ", "conduction_bottom_at": "Γ", "bowing_at_this_x_eV": 0.27, "end_members_gaps_in_this_structure_eV": {"CdSiAs2": 1.43, "CdSiP2": 2.01}, "mixing_energy_meV_per_atom": 5.2, "interaction_parameter_eV_per_shared_site": 0.044, "formation_energy_eV_per_atom": -0.231, "density_g_per_cm3": 4.67, "volume_Å3_per_atom": 22.88, "volume_above_vegards_law_percent": -0.1, "mean_nearest_neighbour_distances_Å": {"Cd–As": 2.64, "Cd–P": 2.58, "Si–As": 2.36, "Si–P": 2.27}}, "structure": {"cell": {"a": 5.833, "c": 10.762}, "sites": [["Cd", "4a", 0, 0, 0], ["Si", "4b", 0, 0, 0.5], [{"As": 0.625, "P": 0.375}, "8d", 0.2926, 0.25, 0.125]], "relaxed_in": "r²SCAN", "starting_structure": "one between the relaxed CdSiAs2 and CdSiP2, both begun in the structure of CdSiAs2, which is a calculated one from the Materials Project"}, "ground_state": {"method": "r²SCAN", "program": "dft", "energy_above_hull_meV_per_atom": 5}, "notes_on_the_results": {"notes": ["The gap with spin–orbit coupling is HSE06's, less the 0.03 eV that the coupling takes from r²SCAN's gap in this cell.", "Two conduction states at Γ cross in this series. One is zinc blende's s-like state, which is the lower of the two in CdSiAs2. The cations' order folds the other to Γ from zinc blende's zone boundary, and it's the lower in CdSiP2, whose least gap needn't be at Γ. This cell's edge is the folded one, by an unfolding of its semilocal levels onto zinc blende, with the shift that HSE06 gives them in the end members. So its gap at Γ is direct only by folding, and probably absorbs light weakly. The bowing is taken between the end members' HSE06 gaps to that same state, which are 1.77 eV in CdSiAs2 and 2.01 in CdSiP2.", "The structure is the supercell's average, in CdSiAs2's symmetry, and the atoms lie up to 0.15 Å from its sites. A learned potential took the relaxation's first steps, and DFT finished it.", "The formation energy is relative to hcp Cd, diamond Si, black P (measured enthalpies usually start from red P or else from white P, which lies higher) and black As (not its usual form)."]}, "run_times": {"this_property": ["r²SCAN single point, 2 runs (8 atoms): 17 s (200 k-points) and 18 s (75 k-points, spin-polarised) on 4 vCPUs (Intel Xeon).", "r²SCAN relaxation (8 atoms, 75 k-points, 5 steps): 21 s on 4 vCPUs (Intel Xeon).", "r²SCAN single point with band energies, 2 runs (8 atoms, 75 k-points): 10 s (bands at 14 k-points) and 20 s (bands at 49 k-points) on 4 vCPUs (Intel Xeon).", "The learned potential PET-MAD, first guess at the structure, which DFT may not use (8 atoms): 14 s on 4 vCPUs (Intel Xeon).", "r²SCAN single point, 4 runs (8 atoms): from 8 s (245 k-points) to 20 s (112 k-points) on 4 vCPUs (AMD EPYC), summing to 53 s.", "r²SCAN relaxation (8 atoms, 75 k-points, 4 steps): 9 s on 4 vCPUs (AMD EPYC).", "r²SCAN relaxation (112 atoms, 2×2×2 k-mesh, 5 steps): 2.7 min on 16 vCPUs (AMD EPYC).", "r²SCAN single point with band energies, 4 runs (8 atoms): from 7 s (14 k-points, bands at 4 k-points) to 11 s (75 k-points, bands at 11 k-points) on 4 vCPUs (AMD EPYC), summing to 36 s.", "r²SCAN single point with band energies (112 atoms, 1 k-point, bands at 1 k-point): 29 s on 16 vCPUs (AMD EPYC).", "The learned potential PET-MAD, relaxations of the shaken end members, with the choice of their supercell (112 atoms): 50 s on 4 vCPUs (AMD EPYC).", "HSE06 single point with band energies, 4 runs (8 atoms, bands at 4 k-points): from 15 s to 30 s (both of those: 75 k-points) on 16 vCPUs (AMD EPYC), summing to 81 s.", "icet and the learned potential PET-MAD, search for a special quasirandom structure, and its relaxation to start DFT from (112 atoms): 62 s on 4 vCPUs (AMD EPYC).", "r²SCAN+SOC single point with band energies, 2 runs (8 atoms, 14 k-points, bands at 4 k-points): 16 to 22 s each on 4 vCPUs (AMD EPYC).", "r²SCAN+SOC single point with band energies (112 atoms, 1 k-point, bands at 1 k-point): 1.9 min on 16 vCPUs (AMD EPYC).", "HSE06 single point with unfolded bands (112 atoms, 1 k-point, bands at 1 k-point): 25 min on 32 vCPUs (AMD EPYC).", "HSE06 single point with unfolded bands, 2 runs (8 atoms, 14 k-points, bands at 2 k-points): 67 s to 1.9 min each on 16 vCPUs (Intel Xeon).", "r²SCAN single point with unfolded bands, 3 runs (bands at 2 k-points): from 3 s (8 atoms, 14 k-points) to 2.3 min (112 atoms, 1 k-point) on 16 vCPUs (Intel Xeon), summing to 2.5 min.", "Together these used 17 vCPU-hours.", "Its runs, timed or not, include those on its pure end members."]}}